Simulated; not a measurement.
{"formula": "Hf6AlSn2", "space_group": "P-62m", "property": "Bader charges", "method": {"name": "r²SCAN, with Bader's analysis of the density", "program": "our DFT code", "known_error": "In our tests on over 100 crystals, our DFT code's and VASP's mean charges of an element differed by 0.01 e in the median, and by about 0.3 e at most, in perchlorates, where our DFT code's match a calculation with all the electrons."}, "notes": ["Sites are numbered by element in the order of the structure's list, and are given only where an element's atoms differ by 0.05 e or more.", "A Bader charge is not an oxidation state: in a salt it's usually smaller, and in an alloy it also counts how the atoms share the space.", "Our own script averages the atoms' charges, and gives any maximum of the density on a bond between two like atoms of a non-metal or metalloid to those atoms.", "Electrons between the atoms, as in an electride, count as an atom's unless the density has a maximum there.", "The values leave out spin–orbit coupling."], "structure": {"cell": {"a": 7.629, "c": 3.843}, "sites": [["Hf", "3f", 0.3952, 0, 0], ["Hf", "3g", 0.7533, 0, 0.5], ["Al", "1a", 0, 0, 0], ["Sn", "2d", "1/3", "2/3", 0.5]], "relaxed_in": "r²SCAN", "starting_structure": "a calculated one from the Alexandria database"}, "values": {"mean_charges_e": {"Hf": 0.88, "Al": -1.67, "Sn": -1.82}, "charges_of_unlike_sites_e": {"Hf1": 0.98, "Hf2": 0.79}, "mean_basin_volumes_Å3": {"Hf": 18.7, "Al": 21.9, "Sn": 29.9}}, "ground_state": {"method": "r²SCAN", "program": "our DFT code", "energy_above_hull_meV_per_atom": 17, "magnetic_order": "none"}, "run_times": {"this_property": ["Our DFT code, r²SCAN single point with Bader charges (9 atoms, 637 k-points): 71 s on 4 vCPUs (AMD EPYC)."]}}